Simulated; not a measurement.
{"material": "amorphous SiO₂/largely crystalline HfO₂ with an oxide layer of 50% Ga and 50% Lu", "family": "dipole layers between amorphous silica and largely crystalline hafnia", "design": {"dopant": "Ga", "codopant": "Lu", "share": 50}, "added_cations_1e14_per_cm2": {"Ga": 3.63, "Lu": 3.63}, "method": "Learned potentials made this structure. NEP89 quenched the two films, and PET-MAD relaxed them, and then, with every mass set to 25 u, melted the middle of the stack at 5000 K, held it at 3200 K for 4.5 ps, cooled it to 1400 K in 9 ps and then to 100 K, and relaxed it. r²SCAN at 500 eV (PAW, Γ point, dipole correction) then relaxed it for up to 12 steps, towards 0.12 eV/Å. Atoms tagged 0 stayed where the potentials put them, and those tagged 2 moved as one body. The undoped stacks' and crystalline oxides' values were calculated beforehand in the DFT code, with the same PAW files. A threshold shift is the vacuum step of a blank, which is the same stack with a layer of HfO₂, less this stack's.", "check_against_measurements": "This method missed its check: for six elements, differences between mean shifts were 0.32 V off, where 0.25 was allowed and predicting no change gives 0.44. That supports a large change's direction, and not its size. The other quantities are unchecked. No measured shift was compared for Ga. No measured shift was compared for Lu.", "limits": "There is no silicon channel, gate metal or fixed charge, and the layer was put at the interface by hand. The potentials have no explicit long-range electrostatics. PET-MAD's energies favour large dipoles more than r²SCAN's do, so it probably exaggerates differences between layers. The slab's free faces can set its gap. The melt's height is fixed by an assumed volume for each oxide, which the added thickness mostly repeats.", "note": "This is one small glass. Its step scatters from glass to glass by 0.6 to 1.2 V, depending on the layer, so only the mean of many is a prediction. A state's shares are as the DFT code divides it among the atoms, and another division would give other shares.", "zero_of_the_shifts": "The blank only adds HfO₂ to HfO₂, which should shift nothing, yet its vacuum step lies 0.26 ± 0.05 V from that of the stack with no layer, for an unknown cause. So the zero of these shifts is unsure by about that much, and those from the blank were mostly more negative than the measured ones.", "threshold_shift_of_all_cells_V": {"mean": 0.022, "standard_error": 0.071, "cells": 127, "mean_from_the_stack_with_no_layer": 0.288}, "r2SCAN": {"vacuum_step_hafnia_less_silica_eV": -2.032, "slab_gap_eV": 4.038, "highest_filled_state_shares": {"O": 0.94, "Si": 0.01, "Hf": 0.03, "Lu": 0.02, "Ga": 0.01}, "lowest_empty_state_shares": {"O": 0.4, "Si": 0.0, "Hf": 0.6, "Lu": 0.0, "Ga": 0.0}, "threshold_shift_V": 0.61, "largest_force_left_eV_per_angstrom": 0.09, "dopants": {"Ga": {"effective_coordination_number": 4.06, "oxygen_bond_angstrom": 1.854, "share_of_its_oxygens_on_Si": 0.44, "share_of_its_oxygens_on_Hf": 0.69}, "Lu": {"effective_coordination_number": 5.49, "oxygen_bond_angstrom": 2.222, "share_of_its_oxygens_on_Si": 0.29, "share_of_its_oxygens_on_Hf": 0.86}}, "Si_O_Si_bridges": 42, "oxygens_on_one_Si": 12, "O_O_bonds": 0}, "structure_from_the_learned_potentials": {"cell_angstrom": [10.5, 10.5, 29.0], "elements": "O O Si O O O O O O Si Si O Si Si Si O O O Si O O O Si O O O Si Si O O Si O O O Si O Si O O Si O O O O O Si O Si O Si Si O O Si Si Si O O O O O Si O O O O Si Si O O O O Hf Hf O Hf O O Hf O Hf O O Hf Hf O Hf O Hf O O O O O O Hf O O O O O Hf O Hf O O Hf Hf O O Hf O O O O O O O O O Hf O O O O Hf O O Hf Hf Hf O O Hf O Hf Hf O O O O O Hf O Lu O Lu Ga O Ga Lu O O O O O Ga Lu O O O O O Ga", "tags": "10000100011111010100010000011110100100011101110110011100100100010010101011121212111122212122221111112211112121212221212212112212111122222222112211111111111111111111", "positions_angstrom": [[7.209, 4.661, 14.61], [2.27, 1.735, 8.459], [4.449, 5.534, 6.261], [8.019, 7.15, 5.268], [8.524, 3.012, 6.493], [10.22, 5.187, 10.515], [5.318, 6.712, 5.52], [0.569, 9.319, 8.709], [6.514, 10.289, 7.759], [3.064, 0.797, 9.561], [2.683, 6.146, 12.418], [5.935, 9.16, 9.921], [1.514, 2.592, 11.16], [9.941, 10.497, 14.661], [6.81, 8.898, 8.576], [8.735, 9.814, 13.806], [5.598, 1.404, 5.896], [8.347, 8.988, 9.178], [6.651, 0.181, 6.161], [6.735, 7.722, 7.466], [9.37, 0.597, 7.912], [7.995, 6.999, 13.595], [8.494, 4.187, 7.606], [1.124, 5.967, 8.384], [9.398, 8.479, 6.959], [2.342, 7.92, 7.238], [1.857, 1.486, 6.871], [9.536, 3.725, 10.274], [4.545, 0.931, 10.193], [3.434, 7.44, 12.998], [7.212, 2.451, 11.731], [7.057, 4.287, 8.306], [4.1, 9.067, 15.576], [2.818, 5.676, 6.167], [5.484, 4.293, 8.651], [5.187, 4.545, 10.172], [4.62, 2.615, 6.394], [8.17, 0.663, 5.724], [8.886, 5.684, 7.19], [6.752, 6.045, 13.827], [5.59, 6.51, 14.889], [6.153, 5.699, 12.359], [1.88, 10.378, 6.639], [3.702, 4.87, 12.278], [10.396, 2.563, 11.009], [1.248, 5.388, 9.941], [4.791, 5.529, 7.856], [5.186, 4.557, 11.774], [1.985, 2.689, 12.704], [1.972, 9.331, 7.872], [1.638, 6.504, 6.918], [8.083, 3.608, 10.981], [6.302, 0.377, 15.138], [1.709, 1.885, 14.091], [9.27, 1.555, 6.589], [6.573, 7.714, 5.847], [2.032, 6.412, 10.927], [0.367, 1.914, 6.312], [4.869, 4.063, 5.661], [7.024, 1.199, 10.69], [4.868, 2.918, 7.995], [9.285, 6.987, 6.307], [3.149, 9.836, 8.864], [5.777, 3.097, 12.184], [9.59, 3.572, 8.634], [6.321, 9.27, 5.374], [5.808, 0.073, 10.767], [9.541, 9.507, 8.215], [2.081, 1.12, 10.796], [3.066, 2.214, 6.074], [1.94, 3.893, 10.222], [0.346, 6.641, 5.916], [1.605, 4.102, 19.489], [4.85, 5.09, 19.503], [6.577, 8.721, 19.7], [3.053, 0.788, 22.194], [6.315, 0.725, 20.059], [8.303, 9.88, 21.715], [4.891, 1.891, 19.025], [6.551, 7.475, 23.729], [4.4, 0.404, 15.936], [3.574, 3.402, 19.369], [10.178, 4.983, 19.62], [2.003, 4.851, 15.318], [10.052, 6.036, 22.205], [3.049, 4.662, 23.679], [8.306, 3.371, 23.302], [9.326, 1.209, 15.627], [4.804, 8.623, 23.3], [2.594, 8.832, 19.27], [1.304, 7.152, 21.913], [4.801, 1.907, 21.909], [4.803, 7.154, 21.911], [3.05, 9.912, 23.662], [4.749, 7.39, 18.717], [8.069, 10.087, 19.623], [6.649, 5.888, 20.105], [7.354, 2.915, 16.273], [8.094, 5.326, 18.034], [6.162, 3.418, 19.498], [10.051, 7.474, 23.728], [3.053, 6.035, 22.206], [8.869, 8.447, 18.833], [8.079, 4.186, 19.657], [3.31, 0.719, 20.071], [3.812, 4.081, 15.186], [6.552, 6.038, 22.203], [9.935, 1.73, 17.95], [10.056, 2.222, 23.722], [1.647, 4.925, 17.635], [8.303, 8.626, 23.3], [2.923, 5.785, 19.979], [8.308, 4.63, 21.722], [1.307, 1.906, 21.903], [1.298, 9.878, 21.715], [2.813, 6.637, 15.887], [6.555, 9.918, 23.672], [0.969, 3.024, 14.994], [4.808, 9.879, 21.716], [10.057, 4.664, 23.68], [1.459, 10.472, 19.546], [3.053, 2.218, 23.729], [4.675, 10.466, 17.977], [0.616, 0.693, 13.809], [4.798, 4.628, 21.723], [4.802, 3.371, 23.304], [0.628, 7.341, 17.774], [6.553, 4.665, 23.674], [10.012, 5.657, 17.488], [4.636, 9.264, 19.594], [5.615, 4.088, 15.996], [0.517, 10.352, 17.778], [8.301, 7.155, 21.911], [10.055, 0.787, 22.196], [6.553, 2.224, 23.725], [1.303, 8.622, 23.3], [6.553, 0.789, 22.197], [3.055, 7.472, 23.731], [10.052, 9.916, 23.671], [8.304, 1.906, 21.909], [10.013, 0.334, 20.113], [9.879, 3.514, 17.118], [1.305, 3.37, 23.301], [1.303, 4.626, 21.72], [2.687, 7.024, 17.998], [4.98, 2.262, 17.011], [7.032, 7.192, 18.24], [7.161, 0.17, 13.434], [1.565, 5.688, 13.52], [4.009, 7.483, 14.727], [9.668, 7.33, 14.635], [8.795, 7.348, 16.557], [10.467, 9.196, 15.491], [2.993, 1.253, 14.84], [5.811, 10.189, 12.347], [8.188, 0.327, 17.733], [10.012, 8.746, 17.358], [9.114, 3.479, 15.1], [10.281, 5.419, 15.452], [5.323, 5.212, 17.561], [7.88, 1.901, 13.116], [1.146, 2.156, 18.99], [8.694, 2.393, 19.295], [7.471, 1.142, 16.303]]}, "structure_after_r2SCAN": {"cell_angstrom": [10.5, 10.5, 29.0], "elements": "O O Si O O O O O O Si Si O Si Si Si O O O Si O O O Si O O O Si Si O O Si O O O Si O Si O O Si O O O O O Si O Si O Si Si O O Si Si Si O O O O O Si O O O O Si Si O O O O Hf Hf O Hf O O Hf O Hf O O Hf Hf O Hf O Hf O O O O O O Hf O O O O O Hf O Hf O O Hf Hf O O Hf O O O O O O O O O Hf O O O O Hf O O Hf Hf Hf O O Hf O Hf Hf O O O O O Hf O Lu O Lu Ga O Ga Lu O O O O O Ga Lu O O O O O Ga", "tags": "10000100011111010100010000011110100100011101110110011100100100010010101011121212111122212122221111112211112121212221212212112212111122222222112211111111111111111111", "positions_angstrom": [[7.139, 4.958, 14.496], [2.27, 1.735, 8.459], [4.449, 5.534, 6.261], [8.019, 7.15, 5.268], [8.524, 3.012, 6.493], [10.195, 5.2, 10.502], [5.318, 6.712, 5.52], [0.569, 9.319, 8.709], [6.514, 10.289, 7.759], [3.045, 0.797, 9.566], [2.625, 6.203, 12.396], [5.94, 9.189, 9.922], [1.478, 2.608, 11.152], [9.75, 10.728, 14.724], [6.81, 8.898, 8.576], [8.588, 9.96, 13.876], [5.598, 1.404, 5.896], [8.347, 8.989, 9.175], [6.651, 0.181, 6.161], [6.735, 7.722, 7.466], [9.37, 0.597, 7.912], [7.505, 7.492, 13.616], [8.494, 4.187, 7.606], [1.124, 5.967, 8.384], [9.398, 8.479, 6.959], [2.342, 7.92, 7.238], [1.857, 1.486, 6.871], [9.512, 3.738, 10.267], [4.527, 0.962, 10.173], [3.326, 7.539, 12.95], [7.16, 2.525, 11.726], [7.057, 4.287, 8.306], [4.035, 9.232, 15.504], [2.818, 5.676, 6.167], [5.484, 4.293, 8.651], [5.134, 4.54, 10.153], [4.62, 2.615, 6.394], [8.17, 0.663, 5.724], [8.886, 5.684, 7.19], [6.513, 6.268, 13.744], [5.268, 6.473, 14.821], [6.064, 5.84, 12.248], [1.88, 10.378, 6.639], [3.656, 4.936, 12.271], [10.359, 2.569, 10.999], [1.226, 5.396, 9.933], [4.791, 5.529, 7.856], [5.128, 4.632, 11.745], [1.919, 2.75, 12.698], [1.972, 9.331, 7.872], [1.638, 6.504, 6.918], [8.054, 3.658, 10.97], [6.109, 0.6, 15.108], [1.517, 2.063, 14.108], [9.27, 1.555, 6.589], [6.573, 7.714, 5.847], [1.993, 6.446, 10.896], [0.367, 1.914, 6.312], [4.869, 4.063, 5.661], [6.979, 1.262, 10.695], [4.868, 2.918, 7.995], [9.285, 6.987, 6.307], [3.149, 9.836, 8.864], [5.742, 3.196, 12.201], [9.59, 3.572, 8.634], [6.321, 9.27, 5.374], [5.784, 0.11, 10.755], [9.541, 9.507, 8.215], [2.061, 1.139, 10.797], [3.066, 2.214, 6.074], [1.909, 3.902, 10.208], [0.346, 6.641, 5.916], [1.313, 4.382, 19.452], [4.561, 5.365, 19.452], [6.269, 9.015, 19.681], [2.741, 1.08, 22.168], [6.002, 1.009, 20.033], [7.991, 10.172, 21.689], [4.622, 2.178, 18.961], [6.239, 7.767, 23.702], [4.214, 0.58, 15.927], [3.29, 3.683, 19.264], [9.885, 5.24, 19.577], [1.762, 5.071, 15.333], [9.74, 6.328, 22.179], [2.737, 4.954, 23.653], [7.994, 3.663, 23.275], [9.102, 1.445, 15.647], [4.492, 8.915, 23.273], [2.284, 9.118, 19.256], [0.992, 7.444, 21.887], [4.489, 2.198, 21.882], [4.491, 7.446, 21.884], [2.738, 10.204, 23.636], [4.443, 7.654, 18.689], [7.765, 10.38, 19.597], [6.352, 6.178, 20.08], [7.141, 3.234, 16.145], [7.81, 5.597, 18.007], [5.87, 3.7, 19.497], [9.739, 7.766, 23.702], [2.741, 6.327, 22.179], [8.571, 8.744, 18.831], [7.786, 4.478, 19.633], [3.022, 1.009, 20.04], [3.548, 4.259, 15.271], [6.24, 6.33, 22.176], [9.649, 2.015, 17.921], [9.744, 2.513, 23.696], [1.355, 5.204, 17.609], [7.991, 8.918, 23.274], [2.62, 6.057, 19.95], [7.996, 4.922, 21.696], [0.995, 2.198, 21.877], [0.986, 10.169, 21.689], [2.546, 6.891, 15.867], [6.243, 10.21, 23.645], [0.744, 3.245, 14.921], [4.496, 10.17, 21.69], [9.745, 4.956, 23.653], [1.161, 10.773, 19.538], [2.741, 2.51, 23.702], [4.37, 10.7, 17.946], [0.418, 0.877, 13.834], [4.486, 4.92, 21.696], [4.49, 3.663, 23.277], [0.305, 7.587, 17.784], [6.241, 4.956, 23.647], [9.714, 5.904, 17.423], [4.329, 9.539, 19.584], [5.411, 4.42, 15.908], [0.218, 10.627, 17.789], [7.989, 7.446, 21.885], [9.743, 1.078, 22.169], [6.241, 2.516, 23.698], [0.991, 8.913, 23.273], [6.241, 1.081, 22.17], [2.743, 7.764, 23.705], [9.74, 10.208, 23.644], [7.992, 2.197, 21.882], [9.7, 0.651, 20.094], [9.644, 3.784, 17.046], [0.993, 3.662, 23.275], [0.991, 4.918, 21.694], [2.377, 7.304, 17.988], [4.87, 2.468, 16.965], [6.729, 7.473, 18.223], [7.012, 0.29, 13.464], [1.506, 5.728, 13.469], [3.78, 7.642, 14.704], [9.242, 7.689, 14.634], [8.445, 7.638, 16.558], [10.273, 9.432, 15.563], [2.745, 1.421, 14.935], [5.733, 10.247, 12.335], [7.878, 0.625, 17.716], [9.731, 9.015, 17.383], [8.938, 3.723, 14.999], [10.023, 5.738, 15.372], [5.102, 5.466, 17.524], [7.801, 1.997, 13.126], [0.853, 2.44, 18.97], [8.393, 2.7, 19.235], [7.176, 1.472, 16.295]]}, "run_times": ["melt and quench of 2 cells with the learned potential PET-MAD, 64 runs (164 atoms): 2,019 to 6,539 s each on 4 vCPUs (AMD EPYC, Intel Xeon).", "r²SCAN relaxation, 128 runs (164 atoms): 152 to 1,283 s each on 16 vCPUs (AMD EPYC, Intel Xeon).", "HSE06 single point, 3 runs (164 atoms): 629 to 732 s each on 16 vCPUs (AMD EPYC)."]}